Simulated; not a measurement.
{"formula": "K4Mn3Cl10", "space_group": "I4/mmm", "property": "effective masses", "method": {"name": "r²SCAN+U+rVV10 without spin–orbit coupling or phonons, as the bare bands' conductivity masses, averaged over each edge's carriers at 300 K", "program": "The DFT code and BoltzTraP2 26.3.1"}, "notes": ["A carrier's mass is the harmonic mean over directions.", "The distance to the next band is the least at one k-point, among the states within 0.1 eV of the edge.", "The moments are held in their order, which a real crystal may have lost at 300 K. Another order, even of nearly the same energy, can halve or double a heavy mass.", "Values are capped at 50 mₑ. A heavier mass is only rough, and the interpolation's noise can make it far too light.", "These masses can depend strongly on the U, and with the same U two codes differed by a quarter in one of our tests. Real carriers in such a crystal may hop as small polarons, which are left out.", "The remaining notes are on the crystal's structure and ground state.", "In our tests on five chlorides and bromides, the gap in r²SCAN with a U was up to 1.5 eV too narrow.", "r²SCAN+U+rVV10 can choose the wrong magnetic order, or give one to a crystal that really has none."], "caution": "Some of these results are doubtful; see the notes after them.", "structure": {"cell": {"a": 5.002, "c": 35.308}, "sites": [["K", "4e", 0, 0, 0.3], ["K", "4e", 0, 0, 0.4315], ["Mn", "2a", 0, 0, 0], ["Mn", "4e", 0, 0, 0.1436], ["Cl", "4c", 0, 0.5, 0], ["Cl", "4e", 0, 0, 0.0709], ["Cl", "4e", 0, 0, 0.2134], ["Cl", "8g", 0, 0.5, 0.1397]], "relaxed_in": "r²SCAN+U+rVV10 (U = 1.7 eV on Mn)", "starting_structure": "a calculated one from the Alexandria database"}, "values": {"electron_mass_mₑ": 1.8, "electron_masses_by_direction_mₑ": {"in the ab plane": 1.2, "along c": "over 50"}, "electron_density_of_states_mass_mₑ": 2.6, "effective_density_of_conduction_states_at_300_K_per_cm3": 1e+20, "distance_to_the_next_conduction_band_of_its_spin_eV": 0.01, "hole_mass_mₑ": 5.7, "hole_masses_by_direction_mₑ": {"in the ab plane": 7.3, "along c": 3.9}, "hole_density_of_states_mass_mₑ": 4.6, "effective_density_of_valence_states_at_300_K_per_cm3": 2.5e+20, "distance_to_the_next_valence_band_of_its_spin_eV": 0.0}, "ground_state": {"method": "r²SCAN+U+rVV10", "program": "dft", "energy_above_hull_meV_per_atom": 21, "magnetic_order": "antiferromagnetic"}, "notes_on_the_results": {"notes": ["Electrons: 1.18 mₑ in the ab plane and 160 along c, with a harmonic mean of 1.77. Their density-of-states mass, with all bands and valleys, is 2.58 mₑ. At the edge's own wavevector, the next band of its spin lies 0.04 eV higher. Among the states within 0.1 eV of the edge, that vertical distance falls to about 0.01 eV.", "The magnetic cell is twice as large as the crystal's primitive cell. That folds the bands, so the next band can be the same one, brought from another wavevector."], "on_the_method": {"known_error": "We have no test on magnets or on bands as narrow as its holes', whose masses depend strongly on the functional and the U, and whose real carriers often hop as small polarons."}}, "run_times": {"this_property": ["r²SCAN+U+rVV10 single point with band energies, 9 runs (34 atoms, 60 k-points, spin-polarised): from 22 s (bands at 1 k-point) to 6.3 min (bands at 160 k-points) on 16 vCPUs, summing to 24 min.", "BoltzTraP2, band interpolation and Boltzmann transport (34 atoms, 36 bands, 356 irreducible k-points): 9 s on 4 vCPUs (AMD EPYC).", "Together these used 6.5 vCPU-hours."]}}